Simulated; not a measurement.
{"title": "HF breaking the last Si–C back bond of (*C)SiF₃, on 4H-SiC(0001), with one H on each top Si atom (after 2 HF)", "sort": "cleavage of the last back bond", "process": "chemical etching, by neutral molecules or atoms in a vacuum, with no ions, light or solvent", "equation": "(*C)SiF₃ + HF(g) → *CH + SiF₄(g)", "notation": "A star marks an atom that is bound to the rest of the solid, a dot a dangling bond, and (g) one molecule or atom in the gas.", "surface": "4H-SiC(0001), with one H on each top Si atom. On the reacting Si atom, F took the place of H. The surface had already been through (*C)₃SiF + HF(g) → (*C)₂SiF₂ + *CH. Then came (*C)₂SiF₂ + HF(g) → (*C)SiF₃ + *CH. Each earlier step gave the lowest such product that a search found, whatever its barrier.", "molecules": ["HF, hydrogen fluoride"], "series": [{"series": "A molecule breaks one of a surface atom's bonds (the etchant: HF; the surface: 4H-SiC(0001), with one H on each top Si atom; the site: 1; the bond: to *C (a back bond); the atom's end groups: F₃; the atom's bonds to the solid: 1; the earlier steps: 2 × HF)", "what_changes": "the proton's relay", "here": "none"}, {"series": "A molecule breaks one of a surface atom's bonds (the etchant: HF; the proton's relay: none; the atom's end groups: F₃; the atom's bonds to the solid: 1; the earlier steps: 2 × HF; the kind of bond: one to the solid)", "what_changes": "the surface and its site", "here": "4H-SiC(0001), with one H on each top Si atom; site 1; (*C)SiF₃; bond to *C (a back bond)"}, {"series": "A molecule breaks one of a surface atom's bonds (the etchant: HF; the proton's relay: none; the surface: 4H-SiC(0001), with one H on each top Si atom; the site: 1; the atom's end groups at first: F; the kind of bond: one to the solid; the earlier steps' gas: HF)", "what_changes": "the number of earlier steps on that atom", "here": "2, (*C)SiF₃, bond to *C (a back bond)"}], "method": {"slab": "The slab was cut from the bulk crystal, with 4 bilayers and an H-capped back. The lowest bilayer and its H are held. For this record DFT relaxed all but the 36 held atoms of the slab's 124 (Si₄₈C₄₈H₂₅F₃), in a periodic cell of 10.65 by 10.65 Å at 120° (0.98 nm²) that is 27.5 Å high. The cell's sides and the held atoms' places were set beforehand, with our DFT code, another plane-wave PAW code.", "dft": "Plane-wave PAW DFT in VASP 6.6.1, with a cutoff of 500 eV, the Γ point alone, Gaussian smearing of 0.01 eV and a dipole correction. Each gas is one molecule in a box, at the same cutoff. The PAW datasets are VASP's C_GW_new, F_GW_new, H_GW and Si, whose projectors are applied in real space on slabs. Structures were converged on r²SCAN+rVV10's own forces, to 0.03 eV/Å unless a doubt says otherwise, by our optimiser, in which a learned potential only chooses the next point. Each energy is then a single point from a fresh start, with its total moment held at a whole number. Where a closed shell on a slab had orbitals that polarise easily, or a narrow gap, a start with opposed moments was tried too, and a triplet if that won, if the gap was narrow or, in r²SCAN+rVV10, if one atom had filled and empty levels close together. A molecule with a small gap was tried at other total moments. Other methods began from r²SCAN+rVV10's moments, and on a slab kept an open shell's total. The lowest state is given, and that search can miss a lower one. The values in HSE06-D3(BJ), rev-vdW-DF2 and RPBE are such single points on r²SCAN+rVV10's structures, and not those methods' own minima or saddles. RPBE has no dispersion term, so can put a state that dispersion binds, as it does a large adsorbed molecule, far too high. Short launches in RPBE start each run, seed its spins, and print the charges of r²SCAN+rVV10's orbitals, which they then hold still. Their energies and forces, of which VASP can warn, aren't used. HSE06's exact exchange is on VASP's coarser grid (PRECFOCK = Fast), which by an estimate puts about 1% of such cases off by 0.02 to 0.05 eV, or over 10% of a small value.", "search": "Paths were searched with the potential PET-MAD (PET-MAD-S 1.6, learned from r²SCAN without spin), with D3(BJ) added. From 1 choice of reacting atoms it relaxed 97 poses with the bonds half made, tried to climb from 3 of them to saddles, and drove the bonds from 26 other starts, and found 2 paths, repeats included. 3 of the lowest paths were then tried in DFT. The record gives one that runs downhill from the gas if there is one, and otherwise the lowest, preferring those without side reactions. Each saddle has a negative curvature in DFT, and was followed down on both sides. A lower path, or another reaction altogether, may exist. Any barrier between the gas and the path's start wasn't searched for in DFT. Beside those counts, a second search from 24 new starts, with another learned potential, offered DFT one further path. The path that is given came from it. The lowest product was also sought by a second search, from new starts.", "zero_point_terms": "They are harmonic, from the vibrations of 12 atoms at and around the reacting bonds, with all the others held. DFT's are from central differences of 0.03 Å, which soften the turning of an X–H, so that a free H₂'s or HF's reads up to about 200i cm⁻¹. "}, "known_errors": ["Where 17 saddles from the same search were set against experiments, mostly for small molecules on silicon and metals, r²SCAN+rVV10's energy from the gas was off by 0.38 eV on average (70% of their mean size), and too low in 16. Against seven measured activation energies of eliminations from silanes, halodisilanes and germanes in the gas, r²SCAN+rVV10 with zero-point terms was off by 0.18 eV on average (8%), and missed our mark on the changes between like reactions (0.28 eV off, or about 100% of their mean size). On those molecules ωB97M-V (7%) and CCSD(T) (5%) met our marks. The highest step of one atom's removal didn't predict the measured activation energies of eight whole etches of Si and SiO₂, and missed our mark. Three of those, all by halogens or their atoms, had a stage for which no path to a stable product was found, and the other five were off by 0.8 eV on average (about 80%). These checks, and any counts of repeated searches, are from calculations in our DFT code, another code. The quickest 26 of 28 steps that were searched afresh in both codes had the same sort of outcome, though in one a search found only a part of the path. Their r²SCAN+rVV10 barriers and other energies differed by a mean 0.018 eV (under 2%), and by at most 0.05 eV but for two reaction energies (0.13 and 0.28 eV), whose searches probably found different products. The other 2 weren't compared.", "In a random 44 steps with a whole barrier, a harder search from another seed moved that by a mean 0.04 eV (3%), and lowered no highest saddle by over 0.05 eV, but in two it found only a barrier 0.3 or 0.5 eV (5 or 48%) higher. Of eight with a partial or stray path, it lowered one by 1.05 eV (75% of those barriers' mean). Of 11 with no barrier, it gave a saddle in one. ", "Energies are electronic ones, extrapolated to no smearing, with no zero-point, thermal or entropy terms and no spin–orbit coupling. They hold for this slab and coverage, and the slab's size wasn't varied for this case.", "A surface that earlier steps prepared may not be in its lowest form. ", "An earlier step can leave the site far uphill, by up to 4 eV on diamond and SiC and about 1 eV on H-ended (110) faces of Si and Ge. The next step can relieve that strain, which may then be half or more of its reaction energy.", "The earlier steps leave the group in a pit, where its neighbours' new atoms can press on it, and its leaving relieves that strain. "], "doubts": ["Some of these results are doubtful; see the notes after them."], "reacting_bonds": {"mechanism_searched": "The reacting Si atom gains F, and the C atom from which it parts gains H.", "site_and_mechanism": "directly", "bonds_to_form": ["Si85–F125", "C83–H126"], "bonds_to_break": ["F125–H126", "Si85–C83"]}, "outcome": "One saddle was found on the path.", "values": [{"quantity": "barrier, for a later part of the step, with further reactions", "definition": "The energy of the saddle less that of the adsorbed complex. The path itself starts 1.30 eV above the latter, and no barrier between those two was calculated. It isn't that of the equation as written, since other bonds have changed too (in the saddle, Si71–C83 parted or parting).", "eV": {"r²SCAN+rVV10": 1.41, "HSE06-D3(BJ)": 1.81, "rev-vdW-DF2": 1.27, "RPBE": 1.06}, "agreement": "The slab's 3 methods with dispersion span 0.54 eV, or 38% of r²SCAN+rVV10's value.", "zero_point_term_to_add_eV": {"r²SCAN+rVV10": -0.1}}, {"quantity": "saddle's energy from the gas, for a later part of the step, with further reactions", "definition": "The energy of the saddle less that of the reactants apart. It's negative where the saddle lies below the gas's level. It isn't that of the equation as written, since other bonds have changed too (in the saddle, Si71–C83 parted or parting).", "eV": {"r²SCAN+rVV10": 1.18, "HSE06-D3(BJ)": 1.6, "rev-vdW-DF2": 1.07, "RPBE": 1.02}, "agreement": "The slab's 3 methods with dispersion agree on the sign, and span 0.53 eV, or 45% of r²SCAN+rVV10's value. RPBE, without dispersion, has the same sign as r²SCAN+rVV10.", "zero_point_term_to_add_eV": {"r²SCAN+rVV10": -0.05}}, {"quantity": "reverse barrier, for a part of the step, with further reactions", "definition": "The energy of the saddle less that of the path's end. It isn't that of the equation as written, since other bonds have changed too (in the saddle, Si71–C83 parted or parting).", "eV": {"r²SCAN+rVV10": 4.61, "HSE06-D3(BJ)": 4.85, "rev-vdW-DF2": 4.34, "RPBE": 4.59}, "agreement": "The slab's 3 methods with dispersion span 0.51 eV, or 11% of r²SCAN+rVV10's value.", "zero_point_term_to_add_eV": {"r²SCAN+rVV10": -0.14}}, {"quantity": "adsorption energy", "definition": "The energy of the adsorbed complex less that of the reactants apart. It's negative where the gas binds, before it reacts. Only places near the reacting sites were searched.", "eV": {"r²SCAN+rVV10": -0.23, "HSE06-D3(BJ)": -0.21, "rev-vdW-DF2": -0.2, "RPBE": -0.04}, "agreement": "The slab's 3 methods with dispersion agree on the sign, and span 0.03 eV, or 13% of r²SCAN+rVV10's value. RPBE, without dispersion, has the same sign as r²SCAN+rVV10.", "zero_point_term_to_add_eV": {"r²SCAN+rVV10": 0.05}}, {"quantity": "reaction energy", "definition": "The energy of the products apart less that of the reactants apart. It's negative where the step releases energy. The surface after was relaxed from this path's end, and may not be in its lowest form.", "eV": {"r²SCAN+rVV10": -3.09, "HSE06-D3(BJ)": -2.88, "rev-vdW-DF2": -2.97, "RPBE": -3.7}, "agreement": "The slab's 3 methods with dispersion agree on the sign, and span 0.21 eV, or 7% of r²SCAN+rVV10's value. RPBE, without dispersion, has the same sign as r²SCAN+rVV10.", "zero_point_term_to_add_eV": {"r²SCAN+rVV10": 0.08}}, {"quantity": "reaction energy before anything leaves", "definition": "The energy of the path's end less that of the reactants apart.", "eV": {"r²SCAN+rVV10": -3.44, "HSE06-D3(BJ)": -3.25, "rev-vdW-DF2": -3.27, "RPBE": -3.58}, "agreement": "The slab's 3 methods with dispersion agree on the sign, and span 0.19 eV, or 6% of r²SCAN+rVV10's value. RPBE, without dispersion, has the same sign as r²SCAN+rVV10.", "zero_point_term_to_add_eV": {"r²SCAN+rVV10": 0.1}}, {"quantity": "desorption energy of what leaves", "definition": "The energy of the products apart less that of the path's end. It includes the surface's relaxation afterwards, and no barrier to it was searched for.", "eV": {"r²SCAN+rVV10": 0.34, "HSE06-D3(BJ)": 0.36, "rev-vdW-DF2": 0.3, "RPBE": -0.13}, "agreement": "The slab's 3 methods with dispersion agree on the sign, and span 0.06 eV, or 18% of r²SCAN+rVV10's value. RPBE, without dispersion, has the opposite sign to r²SCAN+rVV10.", "zero_point_term_to_add_eV": {"r²SCAN+rVV10": -0.02}}], "notes": ["A separate search over sites and conformers found no product of this equation alone that lies more than 0.05 eV below this path's.", "No rate is given, since the barrier or the vibrations that were calculated don't support one."], "states": {"about": "All of these are r²SCAN+rVV10's, unless a key names another method. An atom's number is its place in the cell, and a bonded neighbour is any atom within about 1.3 times the sum of the covalent radii, which at a saddle can be a mere contact. Energies count from the surface before the step, with any arriving gas far away. An imaginary wavenumber is from DFT's curvature along a direction that the optimiser's model gave, so its size is roughly a lower limit. Stiff vibrations are the harmonic ones above 1300 cm⁻¹, of the atoms around the reacting bonds alone. A slab's gap and edges are those of the whole thin slab at its k-points, surface states and underside included, so they aren't the material's own. Where a molecule has no bound empty level, its LUMO is a state of its box. The dipole is the whole cell's, and is positive where its positive end is on top. Bader's charges are from VASP's smooth valence density, in basins that critic2 found, and in tests lay up to 0.23 e from those of our DFT code (about 6% of Si's, and 10% of H's). ", "in_order": [{"state": "the surface before the step", "is": "a minimum", "lengths_Å": {"Si85–C83": 1.88}, "stiff_vibrations_per_cm": [2212, 2214], "bonded_neighbours_Å": {"C83": "Si85 1.88, Si95 1.89, Si86 1.89, Si71 2.12", "Si85": "F121 1.58, F123 1.58, F120 1.58, C83 1.88"}, "bader_charges_e": {"C83": -2.69, "Si85": 3.13}, "gap_eV": {"r²SCAN+rVV10": 2.81, "HSE06-D3(BJ)": 3.42}, "band_edges_from_the_vacuum_eV": {"r²SCAN+rVV10": {"highest_filled": -6.46, "lowest_empty": -3.65}, "HSE06-D3(BJ)": {"highest_filled": -6.87, "lowest_empty": -3.46}}, "dipole_e_Å": -1.22}, {"state": "the arriving gas", "is": "a molecule of HF", "lengths_Å": {"F125–H126": 0.92}, "stiff_vibrations_per_cm": [4055], "bonded_neighbours_Å": {"F125": "H126 0.92", "H126": "F125 0.92"}, "bader_charges_e": {"F125": -0.77, "H126": 0.77}, "homo_lumo_gap_eV": {"r²SCAN+rVV10": 9.72, "HSE06-D3(BJ)": 10.73}}, {"state": "the adsorbed complex", "is": "a minimum off the path, the lowest that was found with the gas whole, which may lie at another site", "energy_eV": -0.23, "lengths_Å": {"F125–H126": 0.93, "H126–F120": 1.83, "F125–F120": 2.74}, "stiff_vibrations_per_cm": [2208, 2223, 3915], "bonded_neighbours_Å": {"F120": "Si85 1.60", "F125": "H126 0.93", "H126": "F125 0.93"}, "bader_charges_e": {"F120": -0.85, "F125": -0.83, "H126": 0.81, "sum over the atoms from the gas": -0.02}, "gap_eV": {"r²SCAN+rVV10": 2.81, "HSE06-D3(BJ)": 3.41}, "dipole_e_Å": -1.37}, {"state": "the path's start", "is": "a minimum", "energy_eV": 1.06, "lengths_Å": {"Si85–F125": 2.84, "C83–H126": 1.87, "F125–H126": 0.97, "Si85–C83": 1.84}, "other_bonds_since_the_reactants": "Si71–C83 parted"}, {"state": "the saddle", "is": "a saddle", "energy_eV": 1.18, "lengths_Å": {"Si85–F125": 2.65, "C83–H126": 1.32, "F125–H126": 1.23, "Si85–C83": 1.86}, "angles_deg": {"H126–F125–Si85": 50, "C83–Si85–F125": 66, "F125–H126–C83": 165, "Si85–C83–H126": 79}, "imaginary_wavenumber_per_cm": 770, "stiff_vibrations_per_cm": [1479, 2179, 2181], "bonded_neighbours_Å": {"C83": "H126 1.32, Si85 1.86, Si86 1.87, Si95 1.87", "Si85": "F120 1.57, F123 1.57, F121 1.59, C83 1.86", "F125": "H126 1.23", "H126": "F125 1.23, C83 1.32"}, "bader_charges_e": {"C83": -2.49, "Si85": 3.18, "F125": -0.76, "H126": 0.45}, "gap_eV": {"r²SCAN+rVV10": 1.55, "HSE06-D3(BJ)": 2.23}, "dipole_e_Å": -1.85, "other_bonds_since_the_reactants": "Si71–C83 parted"}, {"state": "the path's end", "is": "a minimum", "energy_eV": -3.44, "lengths_Å": {"Si85–F125": 1.57, "C83–H126": 1.08, "F125–H126": 2.39, "Si85–C83": 4.57}, "stiff_vibrations_per_cm": [2162, 2170, 3207], "bonded_neighbours_Å": {"C83": "H126 1.08, Si86 1.86, Si95 1.86, Si71 1.88", "Si85": "F121 1.56, F120 1.56, F123 1.56, F125 1.57", "F125": "Si85 1.57", "H126": "C83 1.08"}, "bader_charges_e": {"C83": -2.06, "Si85": 3.3, "F125": -0.85, "H126": -0.01}, "gap_eV": {"r²SCAN+rVV10": 2.8, "HSE06-D3(BJ)": 3.4}, "dipole_e_Å": -0.93}, {"state": "the surface after the step", "is": "a minimum", "lengths_Å": {"C83–H126": 1.08}, "stiff_vibrations_per_cm": [2173, 2180, 3185], "bonded_neighbours_Å": {"C83": "H126 1.08, Si95 1.86, Si86 1.86, Si71 1.89", "H126": "C83 1.08"}, "bader_charges_e": {"C83": -2.11, "H126": 0.03}, "gap_eV": {"r²SCAN+rVV10": 2.79, "HSE06-D3(BJ)": 3.4}, "band_edges_from_the_vacuum_eV": {"r²SCAN+rVV10": {"highest_filled": -6.03, "lowest_empty": -3.24}, "HSE06-D3(BJ)": {"highest_filled": -6.41, "lowest_empty": -3.01}}, "dipole_e_Å": -0.98}, {"state": "the leaving gas", "is": "a molecule of SiF₄", "lengths_Å": {"Si85–F125": 1.56}, "bonded_neighbours_Å": {"Si85": "F123 1.56, F121 1.56, F120 1.56, F125 1.56", "F125": "Si85 1.56"}, "bader_charges_e": {"Si85": 3.3, "F125": -0.82}, "homo_lumo_gap_eV": {"r²SCAN+rVV10": 10.5, "HSE06-D3(BJ)": 11.51}}]}, "structures": {"about": "Positions in Å of the reacting groups and the atoms that hold them, with the vacuum along +z. The minima and saddles are r²SCAN+rVV10's. The slab is periodic in its plane, so two bonded atoms may be printed a cell apart.", "the path's start": "Si71 -3.55 6.14 12.48; C83 -3.68 6.38 15.98; Si85 -3.73 6.46 17.82; Si86 -2.64 7.84 15.53; Si95 -5.47 6.20 15.53; F120 -4.49 5.23 18.46; F121 -4.47 7.73 18.40; F123 -2.28 6.50 18.46; F125 -2.36 4.09 17.04; H126 -2.80 4.85 16.60", "the saddle": "Si71 -3.55 6.14 12.46; C83 -3.69 6.39 15.98; Si85 -3.71 6.43 17.84; Si86 -2.63 7.85 15.54; Si95 -5.49 6.20 15.54; F120 -4.49 5.22 18.47; F121 -4.45 7.72 18.40; F123 -2.27 6.50 18.47; F125 -2.49 4.32 16.82; H126 -3.04 5.27 16.26", "the path's end": "Si71 -3.56 6.16 12.77; C83 -3.62 6.27 14.64; Si85 -2.60 4.81 18.85; Si86 -2.66 7.73 15.27; Si95 -5.36 6.17 15.27; F120 -3.24 3.58 19.54; F121 -3.38 6.10 19.22; F123 -1.10 4.95 19.28; F125 -2.66 4.61 17.30; H126 -3.13 5.42 15.09"}, "notes_on_the_results": {"doubts": ["It ends on a hexagonally stacked bilayer, which is one of this polytype's two sorts of terrace.", "The path's start lies 1.30 eV above the adsorbed complex. No path up to it was converged, so a higher saddle may lie there.", "By the path's start, Si71–C83 parted too. The equation doesn't show that, and the energies include it.", "By the path's start Si85, F120, F121 and F123 have already moved by over 1 Å, with Si71–C83 parted. No saddle was located for that, and one may lie higher."]}, "run_times": ["r²SCAN+rVV10 relaxation in VASP, with the learned potential PET-MAD choosing the steps, 2 runs (120 atoms): 314 to 325 s each on 16 vCPUs (AMD EPYC).", "r²SCAN+rVV10 single point in VASP, after a rough start in RPBE, 15 runs (120 to 126 atoms): 158 to 986 s each on 32 vCPUs (AMD EPYC, Intel Xeon).", "search for the lowest product with the learned potential PET-MAD and D3(BJ), 3 runs (122 to 126 atoms): 272 to 381 s each on 16 vCPUs (AMD EPYC, Intel Xeon).", "r²SCAN+rVV10 relaxation of a molecule in VASP, with the learned potential PET-MAD choosing the steps, 3 runs (2 to 5 atoms): 112 to 136 s each on 8 vCPUs (AMD EPYC).", "r²SCAN+rVV10 single point of a molecule in VASP, after a rough start in RPBE, 3 runs (2 to 5 atoms): 82 to 118 s each on 8 vCPUs (AMD EPYC).", "r²SCAN+rVV10 relaxation in VASP, with the learned potential PET-MAD choosing the steps, 10 runs (121 to 126 atoms): 151 to 1,777 s each on 32 vCPUs (AMD EPYC).", "relaxations with the learned potential PET-MAD and D3(BJ) (124 atoms): 197 s on 8 vCPUs (Intel Xeon).", "search for the step's paths with the learned potential PET-MAD and D3(BJ) (126 atoms): 4,841 s on 16 vCPUs (AMD EPYC).", "starts for a second search with the learned potential PET-MAD and D3(BJ) (126 atoms): 301 s on 8 vCPUs (Intel Xeon).", "searches for saddles and their ends with a learned potential, and not DFT (126 atoms): 66 s on one shared H100.", "single points on a second search's paths with the learned potential PET-MAD and D3(BJ) (126 atoms): 43 s on 4 vCPUs (Intel Xeon).", "r²SCAN+rVV10 search for saddles and their ends in VASP, with the learned potential PET-MAD choosing the steps (126 atoms): 3,173 s on 32 vCPUs (Intel Xeon).", "first guesses at the step's saddles with the learned potential PET-MAD and D3(BJ) (126 atoms): 300 s on 16 vCPUs (Intel Xeon).", "relaxations with a learned potential, and not DFT (121 atoms): 16 s on one shared H100.", "checks of the proposed structures with the learned potential PET-MAD and D3(BJ) (126 atoms): 47 s on 8 vCPUs (AMD EPYC).", "rev-vdW-DF2 single point of a molecule in VASP, after a rough start in RPBE, 2 runs (2 to 5 atoms): 32 to 34 s each on 8 vCPUs (AMD EPYC).", "RPBE single point of a molecule in VASP, after a rough start in RPBE, 2 runs (2 to 5 atoms): 15 to 20 s each on 8 vCPUs (AMD EPYC).", "HSE06-D3(BJ) single point of a molecule in VASP, after a rough start in RPBE, 2 runs (2 to 5 atoms): 27 to 30 s each on 8 vCPUs (AMD EPYC).", "rev-vdW-DF2 single point in VASP, after a rough start in RPBE, 5 runs (121 to 126 atoms): 147 to 243 s each on 16 vCPUs (AMD EPYC).", "RPBE single point in VASP, after a rough start in RPBE, 5 runs (121 to 126 atoms): 125 to 168 s each on 16 vCPUs (AMD EPYC).", "HSE06-D3(BJ) single point in VASP, after a rough start in RPBE, 5 runs (121 to 126 atoms): 225 to 333 s each on 32 vCPUs (AMD EPYC).", "r²SCAN+rVV10 force constants by finite differences in VASP, 5 runs (121 to 126 atoms): 2,873 to 9,461 s each on 32 vCPUs (AMD EPYC, Intel Xeon).", "r²SCAN+rVV10 force constants by finite differences in VASP, 2 runs (2 to 5 atoms): 263 to 644 s each on 8 vCPUs (AMD EPYC)."]}